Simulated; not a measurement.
{"formula": "BaCuScS3", "space_group": "Cmcm", "property": "Seebeck coefficient against doping and temperature", "of": {"carriers": "electrons"}, "method": {"name": "Boltzmann equation at a constant relaxation time, on r²SCAN's bands with spin–orbit coupling", "program": "The DFT code and BoltzTraP2 26.3.1", "known_error": "In our only tests with gaps over 1 eV in r²SCAN, on three oxides and TiCoSb, whose gaps reach 2.2 eV, it fell short of all 14 measured coefficients, typically by a third. Our checks add no k-points between the lines that a note describes, so a value can occasionally be off by several times what they show, above all where many bands cross near an edge, as in a supercell."}, "notes": ["Each mass is that of one parabolic band with as many electrons and the same conductivity or Seebeck coefficient. Those are of the electrons alone, and count the undoped crystal's own among them.", "The values without an axis are for grains of all orientations side by side.", "While one sign of carrier conducts, the coefficient depends on how the relaxation time changes with energy, and not on its length. The second set of values has scattering in proportion to the density of states, which in doped crystals missed measurements by more, nearly always falling short, and sometimes had the wrong sign.", "The highest power factor is sought among the dopings of 10¹⁷ to 10²¹ per cm³ that give the coefficient the carriers' own sign, and leave the Fermi level within 0.5 eV of the gap.", "Doping only moves the Fermi level in the static crystal's bands, which is crude at 10²¹ per cm³. Phonon drag and polarons are left out, and whether the crystal can be so doped or so heated isn't calculated.", "The remaining notes are on the crystal's structure and ground state.", "r²SCAN puts Cu's and Ag's filled d levels too high, so such a compound's gap is typically 0.6 to 1.1 eV too narrow, and can close."], "caution": "Some of these results are doubtful; see the notes after them.", "structure": {"cell": {"a": 3.894, "b": 13.446, "c": 9.804}, "sites": [["Ba", "4c", 0, 0.256, 0.25], ["Cu", "4c", 0, 0.5329, 0.25], ["Sc", "4a", 0, 0, 0], ["S", "4c", 0, 0.9375, 0.25], ["S", "8f", 0, 0.3732, 0.5544]], "relaxed_in": "r²SCAN", "starting_structure": "a calculated one from the Materials Project"}, "values": {"net_doping_per_cm3": [1e+18, 1e+19, 1e+20, 1e+21], "seebeck_coefficient_microvolt_per_K": {"300 K": [-468, -273, -107, -29], "600 K": [-562, -364, -180, -57], "900 K": [-592, -420, -230, -82]}, "seebeck_coefficient_with_scattering_by_density_of_states_microvolt_per_K": {"300 K": [-420, -228, -72, -5], "600 K": [-508, -312, -130, -17], "900 K": [-545, -361, -172, -32]}, "seebeck_coefficient_by_axis_microvolt_per_K": {"a": {"300 K": [-470, -276, -109, -35], "600 K": [-566, -369, -184, -66], "900 K": [-602, -428, -238, -94]}, "b": {"300 K": [-467, -272, -105, -8], "600 K": [-555, -358, -170, -21], "900 K": [-586, -402, -209, -36]}, "c": {"300 K": [-463, -268, -102, -25], "600 K": [-555, -358, -173, -48], "900 K": [-565, -411, -221, -70]}}, "conductivity_over_relaxation_time_1e18_per_ohm_m_s": {"300 K": [0.038, 0.38, 3.7, 30], "600 K": [0.037, 0.37, 3.6, 29], "900 K": [0.036, 0.35, 3.4, 28]}, "conductivity_over_relaxation_time_by_axis_1e18_per_ohm_m_s": {"a": {"300 K": [0.068, 0.68, 6.7, 61], "600 K": [0.067, 0.67, 6.6, 60], "900 K": [0.068, 0.65, 6.4, 59]}, "b": {"300 K": [0.024, 0.24, 2.3, 14], "600 K": [0.023, 0.23, 2.2, 13], "900 K": [0.021, 0.2, 1.9, 11]}, "c": {"300 K": [0.023, 0.23, 2.1, 15], "600 K": [0.021, 0.21, 2.0, 15], "900 K": [0.02, 0.19, 1.8, 14]}}, "undoped_seebeck_coefficient_microvolt_per_K": {"600 K": -158, "900 K": -161}, "undoped_seebeck_coefficient_with_scattering_by_density_of_states_microvolt_per_K": {"600 K": -394, "900 K": -366}, "undoped_seebeck_coefficient_by_axis_microvolt_per_K": {"a": {"600 K": -164, "900 K": -201}, "b": {"600 K": -488, "900 K": -367}, "c": {"600 K": 93, "900 K": 80}}, "undoped_conductivity_over_relaxation_time_1e18_per_ohm_m_s": {"600 K": 0.00015, "900 K": 0.0091}, "undoped_conductivity_over_relaxation_time_by_axis_1e18_per_ohm_m_s": {"a": {"600 K": 0.00028, "900 K": 0.016}, "b": {"600 K": 7.6e-05, "900 K": 0.0044}, "c": {"600 K": 0.00011, "900 K": 0.0065}}, "undoped_carriers_of_each_sign_per_cm3": {"600 K": 2500000000000000.0, "900 K": 1.6e+17}, "fermi_level_above_the_conduction_band_bottom_eV": {"300 K": [-0.08, -0.01, 0.09, 0.37], "600 K": [-0.21, -0.09, 0.06, 0.36], "900 K": [-0.36, -0.18, 0.02, 0.35]}, "conductivity_mass_in_electron_masses": {"300 K": [0.73, 0.74, 0.76, 0.94], "600 K": [0.77, 0.77, 0.79, 0.97], "900 K": [0.81, 0.81, 0.83, 1.0]}, "seebeck_mass_in_electron_masses": {"300 K": [0.82, 0.82, 0.84, 0.97], "600 K": [0.85, 0.85, 0.86, 0.96], "900 K": [0.88, 0.88, 0.89, 0.96]}, "highest_power_factor_over_relaxation_time_1e10_W_per_m_K2_s": {"300 K": 4.3, "600 K": 12, "900 K": 22}, "doping_at_that_power_factor_per_cm3": {"300 K": 7e+19, "600 K": 2e+20, "900 K": 4e+20}, "seebeck_coefficient_at_that_power_factor_microvolt_per_K": {"300 K": -128, "600 K": -128, "900 K": -137}, "gap_of_these_bands_eV": 1.06}, "ground_state": {"method": "r²SCAN", "program": "dft", "energy_above_hull_meV_per_atom": 0, "magnetic_order": "none"}, "notes_on_the_results": {"notes": ["The undoped crystal's own electrons and holes change the coefficient by 10 μV/K or more up to 10¹⁸ per cm³ at 900 K, and the second set's often at heavier doping and lower temperature too. Those values hang on the gap, and on giving electrons and holes the same relaxation time. r²SCAN usually makes a gap too narrow. HSE06 gives these bands a gap of 1.76 eV.", "The bands have a gap of 1.06 eV, against a gap of 1.06 eV without spin–orbit coupling.", "Within 0.3 eV of their bottom, the conduction bands have minima at the zone-boundary point k = (0, 1, 0) (one valley). Here k is in the reciprocal axes of the conventional cell. Valleys with a barrier of under 15 meV between them count as one. Where two bands cross, the interpolation can make the crossing look like a valley.", "The sums count the calculated bands' states within 1.2 eV of the band edges, with BoltzTraP2's limit on the Fermi function's argument (fd._FD_XMAX) set to 60. For the second set, our script finds the mean squared velocity at each energy in bins of 0.005 meV, on up to eight randomly shifted k-meshes.", "BoltzTraP2 interpolated the bands from 693 k-points that symmetry leaves distinct, and misses further points near the edges by about 1 meV. The crystal's lattice planes lie up to 9.8 Å apart, so each k-point near a band edge was put on a line of 16 across the zone, at right angles to those planes. As a check, the sums were repeated with lines of half as many, and with a Fourier series that is smoother from one line to the next, each time with other random shifts. That changes the given tables of Seebeck coefficients and conductivities by 3% or less, with a coefficient's size taken as at least 86 μV/K and at most 500.", "The undoped values hang on the gap, and the coefficient above all on the assumption that electrons and holes have the same relaxation time. At 600 K they hold only for a perfect crystal, since a real one's defects can outnumber so few carriers. At 300 K so few carriers cross the gap that they aren't given."]}, "run_times": {"this_property": ["r²SCAN+SOC single point with band energies, 6 runs (12 atoms, 48 k-points): from 16 s (bands at 42 k-points) to 94 s (bands at 182 k-points) on 16 vCPUs, summing to 4.8 min.", "BoltzTraP2, band interpolation and Boltzmann transport, 3 runs (12 atoms, 10 bands): from 13 s to 14 s (both of those: 693 irreducible k-points) on 4 vCPUs (AMD EPYC), summing to 40 s.", "BoltzTraP2, band interpolation and search for valleys (12 atoms, 10 bands, 155 irreducible k-points): 2 s on 4 vCPUs (Intel Xeon).", "Together these used 79 vCPU-minutes."]}}